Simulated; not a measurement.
{"formula": "Rb3PrSm2Se6", "space_group": "C2/m", "property": "relaxed structure and formation energy", "method": {"name": "r²SCAN+rVV10", "program": "our DFT code"}, "notes": ["A learned potential took the relaxation's first steps, and DFT finished it. No distortion of lower symmetry was looked for, except any that an order of spins or orbitals brings, so the crystal may be unstable against one.", "The hull is built from a list of measured and predicted phases of these elements, in the same method. Most of those were relaxed by a learned potential and then loosely by DFT, which in a few left the potential's cell as it was.", "A label such as Rb1 counts that element's sites, in the structure's order.", "The formation energy is relative to bcc Rb, double hcp Pr, rhombohedral Sm and trigonal Se.", "Our list of phases has no other structure of this formula, so none was compared.", "Pr and Sm are calculated as trivalent, with their 4f electrons held in the core, so those moments and levels are left out. Their PAW files are pslibrary's, regenerated with an added f projector that was set by agreement with VASP.", "Holding 4f in the core leaves false steps in formation energy from one lanthanide to the next. The energy above the hull mostly cancels these steps. A frozen 4f shell overstates the lanthanides' contraction. In our r²SCAN tests against measured cells, insulators' volumes were typically 2% too large with Pr or Nd and 1 to 2% too small with Dy to Tm, against 0.5% too large with Y, La or Lu. Sm's empty 4f level may really lie below the conduction band, and narrow the gap.", "The gap in r²SCAN+rVV10 is usually too narrow, unless a real 4f level lies inside it."], "values": {"formation_energy_eV_per_atom": -2.028, "energy_above_hull_meV_per_atom": 1, "band_gap_eV": 2.17, "gap_is_direct": false, "least_direct_gap_eV": 2.57, "density_g_per_cm3": 5.1, "volume_Å3_per_atom": 31.79, "magnetic_order_without_4f_moments": "none", "dimensions_of_bonding": 3, "is_polar": false, "nearest_neighbours_Å": {"Sm–Se": 2.94, "Pr–Se": 2.99, "Rb–Se": 3.4}, "neighbours": {"Rb1": "6 Se (2 at 3.40 and 4 at 3.44 Å) [RbSe₆ octahedron, angles 77 to 103°]", "Rb2": "6 Se (2 at 3.40, 2 at 3.43 and 2 at 3.44 Å) [RbSe₆ octahedron, angles 77 to 103°]", "Pr": "6 Se at 2.99 Å [PrSe₆ octahedron, angles 86 to 94°]", "Sm": "6 Se at 2.94 Å [SmSe₆ octahedron, angles 86 to 93°]", "Se1": "2 Sm at 2.94 Å, 1 Pr at 2.99 Å and 3 Rb (1 at 3.40 and 2 at 3.43 Å)", "Se2": "2 Sm at 2.94 Å, 1 Pr at 2.99 Å and 3 Rb (1 at 3.40 and 2 at 3.44 Å)"}, "lowest_mixture_of_other_formulas": [{"formula": "RbSmSe2", "space_group": "R-3m", "share_of_atoms": 0.667, "formation_energy_eV_per_atom": -2.035, "structure_is_from": "the Materials Project"}, {"formula": "RbPrSe2", "space_group": "R-3m", "share_of_atoms": 0.333, "formation_energy_eV_per_atom": -2.016, "structure_is_from": "the Materials Project"}], "energy_above_that_mixture_meV_per_atom": 1}, "structure": {"cell": {"a": 7.462, "b": 12.924, "c": 8.292, "beta": 107.46}, "sites": [["Rb", "2a", 0, 0, 0], ["Rb", "4g", 0, 0.3345, 0], ["Pr", "2d", 0, 0.5, 0.5], ["Sm", "4h", 0, 0.1668, 0.5], ["Se", "4i", 0.2289, 0, 0.7022], ["Se", "8j", 0.2368, 0.3308, 0.7027]], "relaxed_in": "r²SCAN+rVV10", "before_relaxation": {"source": "a calculated one from the Alexandria database", "space_group": "C2/m", "cell": {"a": 7.543, "b": 13.064, "c": 8.407, "beta": 107.41}, "sites": [["Rb", "2a", 0, 0, 0], ["Rb", "4g", 0, 0.334, 0], ["Pr", "2d", 0, 0.5, 0.5], ["Sm", "4h", 0, 0.1667, 0.5], ["Se", "4i", 0.2288, 0, 0.7], ["Se", "8j", 0.2357, 0.331, 0.7001]]}}, "notes_on_the_results": {"notes": ["Through its 6 Se, Pr shares edges with 6 Sm. Through its 6 Se, Sm shares edges with 3 Pr and 3 Sm. That count leaves out Rb.", "No moments survive from a start with parallel spins.", "The band gap is indirect, from Γ to the zone-boundary point k = (0, 1, 0). The least direct gap lies at a point near k = (0.5, 0.39, −0.47). Here k is in the reciprocal axes of the conventional cell."], "on_the_method": {"known_error": "On compounds with a large volume per atom in our tests, it missed measured formation enthalpies by 0.06 eV per atom and volumes by 1.7% on average. Its competing phases and elements may have used any of our builds. Put on one zero, their energies agreed within 0.13 meV per atom in nine of ten, but about one magnetic run in fifty ended in another state."}}, "run_times": {"relaxation_and_ground_state": ["The learned potential PET-OMat, first guess at the structure, which DFT may not use (12 atoms): 11 s on 4 vCPUs (AMD EPYC).", "Our DFT code, r²SCAN+rVV10 single point (12 atoms, 3×3×3 k-mesh, spin-polarised): 22 s on 4 vCPUs (Intel Xeon).", "Our DFT code, r²SCAN+rVV10 single point (12 atoms, 100 k-points): 12 s on 16 vCPUs (Intel Xeon).", "Our DFT code, r²SCAN+rVV10 relaxation (12 atoms, 3×3×3 k-mesh, 5 steps): 11 s on 16 vCPUs (Intel Xeon).", "Our DFT code, r²SCAN+rVV10 single point with band energies, 3 runs (12 atoms, 3×3×3 k-mesh): from 5 s (bands at 36 k-points) to 17 s (bands at 77 k-points) on 16 vCPUs, summing to 37 s.", "Together these used 18 vCPU-minutes."]}}